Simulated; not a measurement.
{"formula": "Ba8Ti3Nb4O24", "space_group": "P3m1", "property": "elastic stiffness", "method": {"name": "r²SCAN, from the stresses under small strains with the atoms relaxed, at 0 K", "program": "dft", "known_error": "In our tests of r²SCAN on semiconductors and insulators without moments, the bulk modulus was typically 6% from the measured one (167 crystals), and the shear modulus 4%, mostly too high (57)."}, "notes": ["The remaining notes are on the crystal's structure and ground state.", "The gap in r²SCAN is typically 20 to 30% too narrow, by our tests."], "caution": "Some of these results are doubtful; see the notes after them.", "values": {"bulk_modulus_GPa": null, "shear_modulus_GPa": null, "young_modulus_GPa": null, "poisson_ratio": null, "elastically_stable": null, "elastic_constants_GPa": null, "density_g_per_cm3": 6.03}, "structure": {"cell": {"a": 5.78, "c": 19.007}, "sites": [["Ba", "1a", 0, 0, 0], ["Ba", "1a", 0, 0, 0.2274], ["Ba", "1a", 0, 0, 0.5985], ["Ba", "1b", "1/3", "2/3", 0.0988], ["Ba", "1b", "1/3", "2/3", 0.4857], ["Ba", "1b", "1/3", "2/3", 0.7122], ["Ba", "1c", "2/3", "1/3", 0.3537], ["Ba", "1c", "2/3", "1/3", 0.8611], ["Ti", "1a", 0, 0, 0.4162], ["Ti", "1c", "2/3", "1/3", 0.531], ["Ti", "1c", "2/3", "1/3", 0.6717], ["Nb", "1a", 0, 0, 0.79], ["Nb", "1b", "1/3", "2/3", 0.2929], ["Nb", "1b", "1/3", "2/3", 0.9177], ["Nb", "1c", "2/3", "1/3", 0.1583], ["O", "3d", 0.1661, 0.8339, 0.3559], ["O", "3d", 0.1647, 0.8353, 0.841], ["O", "3d", 0.4918, 0.5082, 0.9666], ["O", "3d", 0.4964, 0.5036, 0.2356], ["O", "3d", 0.5188, 0.4812, 0.5985], ["O", "3d", 0.831, 0.169, 0.1146], ["O", "3d", 0.8336, 0.1664, 0.7221], ["O", "3d", 0.8356, 0.1644, 0.4744]], "relaxed_in": "r²SCAN", "starting_structure": "a calculated one from the Materials Project"}, "ground_state": {"method": "r²SCAN", "program": "dft", "energy_above_hull_meV_per_atom": 20, "magnetic_order": "none"}, "notes_on_the_results": {"notes": ["Two cells with opposite strains lie on average 0.71 meV per atom lower than they would if their stress were linear in the strain, so the stresses give no reliable elastic constants. That happens where the structure is a shallow saddle at 0 K, so that a small strain of either sign tips its atoms off their places.", "A linear fit to the stresses all the same gives, in GPa, C₁₁ = 225, C₁₂ = 72.8, C₁₃ = 61.4, C₃₃ = 203, C₄₄ = 25.8, C₁₄ = 0.1 (atoms relaxed under strains of about 1%, x along a and y in the plane of a and b). Hill's mean of those gives a bulk modulus of 116 GPa and a shear modulus of 49.3 GPa. These numbers may be far off, and don't count as results."]}, "run_times": {"this_property": ["r²SCAN relaxation in a fixed cell for the elastic constants, 5 runs (39 atoms, 50 k-points): from 2.4 min (4 steps) to 13 min (14 steps) on 4 vCPUs, summing to 42 min."]}}